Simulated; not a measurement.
{"material": "amorphous Ge₄₃Se₃₆Te₂₁", "family": "infrared chalcogenide glasses", "design": {"base": "Ge", "second": "Se", "second_percent": 36, "third": "Te", "third_percent": 21, "fourth": null, "fourth_percent": 0}, "nominal_atomic_percent": {"Ge": 43.0, "Se": 36.0, "Te": 21.0}, "method": "A learned potential (a NEP) cooled 6 melts of about 100 atoms (starting temperature 1200 K) at 0.7 K/ps, under 0.3 GPa, and another, PET-MAD, annealed them. r²SCAN+rVV10 then relaxed each glass's atoms and volume at 0 K. The melts were cooled under a load, which was chosen to bring six trial glasses near their measured densities. So fast a quench leaves more disorder than a real glass has, and the composition may really crystallise or unmix. VASP then calculated the cells in r²SCAN+rVV10 at one k-point, without spin. A cell counts as relaxed if no force is over 0.15 eV/Å. A learned potential proposes how the ions follow a strain or a field, and directions in which it slides are pinned. That can leave one cell's modulus a fifth too high. The moduli are Voigt's averages, an upper bound. Neighbours are counted within 0.4 Å of the sum of their covalent radii but not across four-membered rings, and their means are over the atoms. The mean bond length averages each kind of bond's median. The formation energy is from the elements' crystals and molecules, whose runs had their own cutoff and k-meshes, with no correction. The electrons' responses are plain r²SCAN's. The spectrum is of independent electrons on a finer mesh, with the empty bands raised by HSE06's shift. Tauc's line is fitted where α is 100,000 to 400,000 per cm. The index is at 1550 nm, from that spectrum alone. The index leaves out the defects' absorption, below the Tauc gap or under 0.25 eV in r²SCAN. A nearly gapless cell's index can be a fifth from the others'.", "check_against_measurements": {"summary": "Against measurements on chalcogenide films and glasses, this method's mean error, and its root-mean-square error in a change, were: density 3% low and 4% (32 cases, and 1 with no value); Young's modulus 14% low and 20% (32 cases); index 7% high and 11% (18 cases); dielectric constant κ 4% high and 24% (8 cases, and 2 with no value); Tauc gap 22% low and 29% (27 cases). Over amorphous materials of all sorts, they were 1% high and 2% for 50 bond lengths, and 1% high and 13% for 53 coordination numbers. Between like materials the Tauc gap did no better than predicting no change. There were too few cases to judge dielectric constant κ. No formation energy or thermal conductivity was compared.", "properties": {"density": {"bar": "met", "least_change_taken_as_resolved": "10%"}, "Young's modulus": {"bar": "missed, with an error in a change of 20%, against a bar of 13% and 44% for predicting no change", "least_change_taken_as_resolved": "22%"}, "refractive index": {"bar": "missed, with an error in a change of 11%, against a bar of 3.5% and 22% for predicting no change", "least_change_taken_as_resolved": "13%"}, "mean bond length": {"bar": "missed, with an error in a change of 2.7% among films, against a bar of 2% and 22% for predicting no change", "least_change_taken_as_resolved": "4%"}, "mean coordination number": {"bar": "missed, with an error in a change of 13% (15% among films), against a bar of 10% and 69% for predicting no change", "least_change_taken_as_resolved": "17%"}}, "failed": {"Tauc gap, between like materials": "an error in a change of 29%, against a bar of 9% and 24% for predicting no change"}}, "remarks": ["Tauc's line is fitted to the cells' mean r²SCAN spectrum of independent electrons, raised by that much, where α is 100,000 to 400,000 cm⁻¹."], "density_g_per_cm3": {"mean": 4.925, "standard_error": 0.04, "cells": 6}, "youngs_modulus_gpa": {"mean": 23.733, "standard_error": 0.908, "cells": 6}, "refractive_index": {"mean": 3.615, "standard_error": 0.137, "cells": 4}, "static_dielectric_constant": {"mean": 19.72, "standard_error": 1.722, "cells": 4}, "tauc_gap_ev": {"mean": 0.831, "standard_error": 0.117, "cells": 4}, "mean_coordination": {"mean": 2.81, "standard_error": 0.011, "cells": 6}, "mean_bond_length_angstrom": {"mean": 2.529, "standard_error": 0.009, "cells": 6}, "formation_energy_ev_per_atom": {"mean": -0.084, "standard_error": 0.002, "cells": 6}, "reuss_lower_bound_on_youngs_modulus_gpa": 21.387, "neighbours": {"Ge": {"Ge": {"number": 0.481, "median_distance_angstrom": 2.538}, "Se": {"number": 1.888, "median_distance_angstrom": 2.434}, "Te": {"number": 1.12, "median_distance_angstrom": 2.684}}, "Se": {"Ge": {"number": 2.255, "median_distance_angstrom": 2.434}}, "Te": {"Ge": {"number": 2.294, "median_distance_angstrom": 2.684}, "Te": {"number": 0.079, "median_distance_angstrom": 2.771}}}, "spectrum": {"note": "Near and below the gap it includes the defect states that so fast a quench leaves.", "photon_energy_ev": [0.3, 0.8, 1.3, 1.8, 2.3, 2.8, 3.3, 3.8], "epsilon_2": [0.0, 0.39, 3.22, 5.835, 8.064, 10.352, 11.547, 12.29]}, "notes_on_the_results": {"remarks": ["HSE06's highest filled and lowest empty levels at Γ, which may be a defect's, lie 1.20, 1.07, 0.89, 0.80 eV apart in the cells. It puts the six levels on each side of the gap 0.37 eV further apart, on average, than r²SCAN does.", "The cells' own indices are 3.229, 3.618, 3.672, 3.906, and those cells' mean density is 4.944 g/cm³."]}, "run_times": ["melt and quench on a learned NEP in LAMMPS, and an anneal on PET-MAD-S 1.6, 6 runs (100 atoms): 867 to 909 s each on 4 vCPUs (AMD EPYC).", "r²SCAN+rVV10 relaxation in VASP, 6 runs (100 atoms): 350 to 909 s each on 16 vCPUs (AMD EPYC, Intel Xeon).", "r²SCAN response to a field in VASP, 4 runs (100 atoms): 2,441 to 3,490 s each on 16 vCPUs (AMD EPYC).", "r²SCAN+rVV10 force constants in VASP, 4 runs (100 atoms): 397 to 622 s each on 16 vCPUs (AMD EPYC, Intel Xeon).", "r²SCAN+rVV10 elastic constants in VASP, 6 runs (100 atoms): 704 to 1,250 s each on 16 vCPUs (AMD EPYC, Intel Xeon).", "HSE06 levels in VASP, 4 runs (100 atoms): 174 to 242 s each on 16 vCPUs (AMD EPYC, Intel Xeon).", "r²SCAN optical spectrum in VASP, 4 runs (100 atoms): 575 to 858 s each on 16 vCPUs (AMD EPYC)."]}